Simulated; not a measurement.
{"fragment": "Mo(H2O)(NH)", "formula": "MoH3NO", "face": "β-Mo₂N(001)", "about": "Part of a network of reactions for the thermal atomic layer deposition of Mo2N on itself. The slab was cut from the crystal at rev-vdW-DF2's lattice (a = 4.244, c = 7.987 Å), and is 10.3 Å thick, with its lowest 67% of atoms held and Mo and N outermost. In rev-vdW-DF2 it had the lowest surface energy of 12 endings with the film's own formula, of 8 low-index faces that aren't polar, each in its smallest cell. In rev-vdW-DF2's tests of this slab with Cl, CO and an adatom, a finer k-mesh than the energies' moved an energy of adsorption by up to 0.03 eV (1.3%), a wider cell (where the site was the same) by 0.01 eV (0.4%), and more held layers by 0.01 eV (0.6%), where the percentages are of those energies' mean size. In rev-vdW-DF2 3.5% of the bulk crystal's phonon modes are imaginary, down to 125i cm⁻¹, so it may distort, though this slab didn't. By that functional's static energies this ending would take up more N wherever the film is stable, so a lone fragment here binds to a face that would probably be partly covered. Vibrations are taken on a rigid slab, so by the reduced mass the stretch of a bond to one of its N, other than H's, can be a quarter or more too low. The film is taken to be this form of the crystal, though it may grow in another, or be amorphous.", "method": "Plane-wave PAW DFT. rev-vdW-DF2 made the structures and vibrations, from starts that learned potentials proposed, and r²SCAN+rVV10, optB88-vdW and RPBE are single points on those structures. optB88-vdW is close kin to rev-vdW-DF2, so their agreement shows little, and RPBE has no dispersion, so it binds large fragments too weakly. A star marks what is adsorbed. Each fragment is alone in its cell on a clean face, where a film that grows is crowded and rough. Energies are electronic, with no zero-point energy unless they say so. The slab is Mo72N36, with its lowest 72 atoms held, in a cell of 1.08 nm² by 27.5 Å, with a dipole correction. Its k-mesh is 2×2 shifted for structures and 3×3 shifted for energies, which are extrapolated from a Gaussian smearing of 0.2 eV. Each energy had a search for lower electronic states. rev-vdW-DF2's also tested for a magnet, and the other methods have spin only where it found one. Free molecules and solids were relaxed in rev-vdW-DF2 too, in cells and meshes of their own, and each method has one cutoff for them and the slab. Atoms count as bonded within 1.22 times the sum of their covalent radii plus 0.1 Å, and hollows of different stacking aren't told apart. Wavenumbers are with the slab held still, so by the reduced mass the stretch of a bond to one of its atoms is too low, by up to about half where that atom is much the lighter.", "search": "The learned potential PET-MAD relaxed 112 starts, which were made by docking it at random sites. It then tried 64 changes to the lowest. Another learned potential relaxed 144 more starts. DFT relaxed 5 of the proposed structures.", "known_errors": ["Against 9 binding energies of H, O and small molecules on Ru, Rh and Ir, derived from measurements, the mean absolute error was 0.33 eV (29% of the mean size) in rev-vdW-DF2, 0.49 (43%) in r²SCAN+rVV10, 0.33 (29%) in optB88-vdW and 0.29 (25%) in RPBE. In rev-vdW-DF2, all of them were too strong. RPBE's error is mostly that of NH₃ and two alkanes, which it binds too weakly or not at all. In rev-vdW-DF2, 7 differences between them of over 0.2 eV (0.61 on average) were 25% off, and 100% had the right sign. So rev-vdW-DF2 missed our pass mark (0.2 eV and 25%, with differences under 50% off and 85% right in sign). Trends between faces are barely tested. No measured case had a halogen, a precursor or a large ligand, or was on Mo or a compound.", "In all 26 whole reactions that were checked against tabulated enthalpies (of metal halides, carbonyls and RuO₄), all four methods put the way from the gaseous precursor to the film too far uphill, by a mean 1.6 to 1.9 eV a molecule (47% to 57% of the mean size). Their spread doesn't show this error, and how it's shared among the steps is unknown.", "A random 75 early fragments were searched again, about three times as hard and from another seed. In rev-vdW-DF2 that found a state over 0.1 eV lower (3% of a mean formation energy) in 6 of them, by at most 0.8 eV. The larger ones among them had had about 50 to 65 starts on PET-MAD, where later ones have 112."], "first_starts_that_became_something_else_on_PET-MAD": {"MoH(H2O)N*": 1}, "formation_energy_eV": {"reaction": "Mo(solid) + NH3(g) + H2O(g) → Mo(H2O)(NH)* + H2(g)", "rev-vdW-DF2": -0.04, "r²SCAN+rVV10": -0.05, "optB88-vdW": -0.16, "RPBE": 0.94, "range": "1.10 eV, 370% of their mean size (0.12 eV without RPBE)", "signs": "differ, but only by RPBE's"}, "in_rev-vdW-DF2": {"bonded": "Mo to 4 Mo; N to 2 Mo", "bonds_to_the_slab_Å": {"Mo1–Mo(s)": [2.4, 2.47, 3.06, 3.14], "N2–Mo(s)": [2.15, 2.29]}, "own_bonds_Å": {"Mo1–N2": 1.93, "N2–H3": 1.02, "Mo1–O4": 2.21, "O4–H5": 0.99, "O4–H6": 0.98}, "bader_charge_e": -0.19, "bader_charges_e": {"Mo1": 0.71, "N2": -1.27, "H3": 0.38, "O4": -1.15, "H5": 0.56, "H6": 0.57}, "work_function_eV": {"clean": 4.15, "with_it": 3.71}, "d_band_centre_of_the_bonded_atoms_when_clean_eV": -0.3, "largest_move_of_a_slab_atom_Å": 0.22, "wavenumbers_cm-1": "67 100 130 143 179 192 236 351 412 537 555 562 644 688 1521 3388 3395 3530", "poses_and_their_eV_above_it_on_the_structures_mesh": [["Mo to 4 Mo; N to 2 Mo", 0.0], ["Mo to 4 Mo; N to 1 Mo", 0.05], ["Mo to 4 Mo; N to 1 Mo; O to 1 Mo", 0.16], ["Mo to 4 Mo; N to 1 Mo", 0.2]], "structure_Å": "Mo1 0.00 0.00 1.49; N2 1.93 -0.04 1.51; H3 2.63 0.04 2.26; O4 -1.65 -0.14 2.96; H5 -2.19 -0.87 2.59; H6 -2.18 0.68 2.82; Mo(s) 2.22 1.42 -0.22; Mo(s) -0.74 -1.43 -0.29; Mo(s) 2.18 -1.33 -0.19; Mo(s) -0.66 1.65 -0.22"}, "run_times": ["a search for a fragment's poses with the learned potential PET-MAD (114 atoms): 1,285 s on 16 vCPUs (AMD EPYC).", "relaxations with a learned potential, and not DFT (114 atoms): 35 s on one shared H100.", "rev-vdW-DF2 relaxation of a slab, 6 runs (108 to 114 atoms): 56 to 824 s each on 16 vCPUs (AMD EPYC, Intel Xeon).", "rev-vdW-DF2 single point on a slab, with a search for lower electronic states, 4 runs (108 to 114 atoms): 31 to 1,690 s each on 16 vCPUs (AMD EPYC, Intel Xeon).", "r²SCAN+rVV10 single point on a slab, with a search for lower electronic states, 2 runs (108 to 114 atoms): 227 to 257 s each on 16 vCPUs (AMD EPYC).", "optB88-vdW single point on a slab, with a search for lower electronic states, 2 runs (108 to 114 atoms): 95 to 123 s each on 16 vCPUs (Intel Xeon).", "RPBE single point on a slab, with a search for lower electronic states, 2 runs (108 to 114 atoms): 87 to 122 s each on 16 vCPUs (Intel Xeon).", "rev-vdW-DF2 force constants of an adsorbate by finite differences in the DFT code (114 atoms): 924 s on 16 vCPUs (AMD EPYC)."]}